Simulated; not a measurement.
{"formula": "V3PN", "space_group": "Cmcm", "property": "Raman spectrum", "method": {"name": "harmonic modes at Γ, from force constants by perturbation theory in r²SCAN", "program": "The DFT code, with our own scripts for the modes and their symmetries", "known_error": "In our tests on 8 metals, half of 23 measured Raman lines were met within 2.1%, but three were 13 to 15% off."}, "notes": ["The lines' areas aren't calculated.", "The k-points can move a metal's low modes far: in our tests a denser mesh raised one by half in one metal, and made a large imaginary one real in another."], "caution": "Some of these results are doubtful; see the notes after them.", "values": {"lines_allowed_by_symmetry": 12, "strongest_line_cm-1": null, "strongest_line_percent_of_area": null, "strongest_line_efficiency_1e-9_per_cm_per_sr": null, "total_efficiency_1e-9_per_cm_per_sr": null, "lines": [{"frequency_cm-1": 187, "symmetry": "Ag", "kinetic_energy_and_motion": "V 83%, P 17%"}, {"frequency_cm-1": 210, "symmetry": "B1g", "kinetic_energy_and_motion": "V 96%"}, {"frequency_cm-1": 217, "symmetry": "B3g", "kinetic_energy_and_motion": "V 87%"}, {"frequency_cm-1": 238, "symmetry": "B1g", "kinetic_energy_and_motion": "V 81%, P 19%"}, {"frequency_cm-1": 239, "symmetry": "B3g", "kinetic_energy_and_motion": "V 90%"}, {"frequency_cm-1": 250, "symmetry": "B2g", "kinetic_energy_and_motion": "V 100%"}, {"frequency_cm-1": 259, "symmetry": "Ag", "kinetic_energy_and_motion": "V 86%"}, {"frequency_cm-1": 284, "symmetry": "Ag", "kinetic_energy_and_motion": "V 100%"}, {"frequency_cm-1": 366, "symmetry": "B3g", "kinetic_energy_and_motion": "V 87%"}, {"frequency_cm-1": 383, "symmetry": "B1g", "kinetic_energy_and_motion": "P 76%, V 24%"}, {"frequency_cm-1": 394, "symmetry": "B3g", "kinetic_energy_and_motion": "P 64%, V 36%"}, {"frequency_cm-1": 394, "symmetry": "Ag", "kinetic_energy_and_motion": "P 69%, V 31%"}], "optical_modes_by_where_symmetry_allows_them": {"Raman": "4Ag + 3B1g + B2g + 4B3g", "infrared": "5B1u + 5B2u + 3B3u", "neither Raman nor infrared": "2Au"}}, "structure": {"cell": {"a": 3.1, "b": 9.652, "c": 7.338}, "sites": [["V", "4c", 0, 0.0661, 0.25], ["V", "8f", 0, 0.3654, 0.0508], ["P", "4c", 0, 0.748, 0.25], ["N", "4a", 0, 0, 0]], "relaxed_in": "r²SCAN", "starting_structure": "a calculated one from the Materials Project"}, "ground_state": {"method": "r²SCAN", "program": "dft", "energy_above_hull_meV_per_atom": 17, "magnetic_order": "none"}, "notes_on_the_results": {"notes": ["In r²SCAN the crystal has no gap, so any laser would be in resonance.", "A separate calculation of its harmonic spectrum, by frozen waves, found no imaginary mode at its own wavevectors."]}, "run_times": {"this_property": ["r²SCAN DFPT Γ-point phonons with their ground state (10 atoms, 800 k-points): 19 min on 16 vCPUs (AMD EPYC)."]}}